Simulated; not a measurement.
{"formula": "Mg2Cd2TeSe3", "space_group": "C2", "property": "Seebeck coefficient against doping and temperature", "of": {"carriers": "electrons"}, "method": {"name": "Boltzmann equation at a constant relaxation time, on HSE06's bands with spin–orbit coupling, as our own script fitted them to its levels and r²SCAN's", "program": "The DFT code and BoltzTraP2 26.3.1"}, "notes": ["BoltzTraP2 interpolated the bands from 218 k-points that symmetry leaves distinct, and misses further points near the edges by about 1 meV.", "Each mass is that of one parabolic band with as many electrons and the same conductivity or Seebeck coefficient.", "The values without an axis are for grains of all orientations side by side. In so low a symmetry the axes are the conductivity's principal ones, which are found anew at each doping and temperature.", "While one sign of carrier conducts, the coefficient depends on how the relaxation time changes with energy, and not on its length. The second set of values has scattering in proportion to the density of states, which in doped crystals missed measurements by more, nearly always falling short, and sometimes had the wrong sign.", "The highest power factor is sought among the dopings of 10¹⁷ to 10²¹ per cm³ that give the coefficient the carriers' own sign, and leave the Fermi level within 0.5 eV of the gap.", "Doping only moves the Fermi level in the static crystal's bands, which is crude at 10²¹ per cm³. Phonon drag and polarons are left out, and whether the crystal can be so doped or so heated isn't calculated.", "The remaining notes are on the crystal's structure and ground state.", "The gap in r²SCAN+rVV10 is typically 20 to 30% too narrow, by our tests.", "With spin–orbit coupling a gap in r²SCAN+rVV10 is usually too narrow, so it needn't be nearer the real one than the gap without."], "caution": "Some of these results are doubtful; see the notes after them.", "structure": {"cell": {"a": 13.672, "b": 6.128, "c": 6.129, "beta": 116.44}, "sites": [["Mg", "4c", 0.132, 0, 0.3975], ["Cd", "4c", 0.128, 0.4753, 0.8691], ["Te", "2a", 0, 0.7496, 0], ["Se", "2b", 0, 0.2245, 0.5], ["Se", "4c", 0.25, 0.2359, 0.2595]], "relaxed_in": "r²SCAN+rVV10", "starting_structure": "a calculated one from the Open Quantum Materials Database"}, "values": {"net_doping_per_cm3": [1e+18, 1e+19, 1e+20, 1e+21], "seebeck_coefficient_microvolt_per_K": {"300 K": [-269, -104, -27, null], "600 K": [-359, -175, -54, null], "900 K": [-415, -224, -80, null]}, "seebeck_coefficient_with_scattering_by_density_of_states_microvolt_per_K": {"300 K": [-220, -69, -10, null], "600 K": [-306, -127, -22, null], "900 K": [-358, -170, -36, null]}, "seebeck_coefficient_by_axis_microvolt_per_K": {"best conducting": {"300 K": [-269, -104, -27, null], "600 K": [-359, -174, -54, null], "900 K": [-414, -224, -79, null]}, "second": {"300 K": [-269, -104, -27, null], "600 K": [-360, -175, -54, null], "900 K": [-415, -224, -80, null]}, "third": {"300 K": [-270, -104, -27, null], "600 K": [-360, -175, -54, null], "900 K": [-415, -225, -80, null]}}, "conductivity_over_relaxation_time_1e18_per_ohm_m_s": {"300 K": [0.16, 1.5, 12, null], "600 K": [0.15, 1.4, 12, null], "900 K": [0.14, 1.4, 11, null]}, "conductivity_over_relaxation_time_by_axis_1e18_per_ohm_m_s": {"best conducting": {"300 K": [0.16, 1.5, 12, null], "600 K": [0.15, 1.5, 12, null], "900 K": [0.14, 1.4, 11, null]}, "second": {"300 K": [0.16, 1.5, 12, null], "600 K": [0.15, 1.4, 11, null], "900 K": [0.14, 1.3, 11, null]}, "third": {"300 K": [0.15, 1.5, 12, null], "600 K": [0.15, 1.4, 11, null], "900 K": [0.14, 1.3, 11, null]}}, "fermi_level_above_the_conduction_band_bottom_eV": {"300 K": [-0.01, 0.09, 0.39, null], "600 K": [-0.08, 0.06, 0.38, null], "900 K": [-0.18, 0.02, 0.36, null]}, "conductivity_mass_in_electron_masses": {"300 K": [0.18, 0.19, 0.24, null], "600 K": [0.19, 0.2, 0.24, null], "900 K": [0.2, 0.21, 0.25, null]}, "seebeck_mass_in_electron_masses": {"300 K": [0.17, 0.17, 0.2, null], "600 K": [0.18, 0.18, 0.2, null], "900 K": [0.18, 0.18, 0.2, null]}, "highest_power_factor_over_relaxation_time_1e10_W_per_m_K2_s": {"300 K": 1.7, "600 K": 4.6, "900 K": 8.2}, "doping_at_that_power_factor_per_cm3": {"300 K": 6e+18, "600 K": 2e+19, "900 K": 3e+19}, "seebeck_coefficient_at_that_power_factor_microvolt_per_K": {"300 K": -134, "600 K": -133, "900 K": -137}, "gap_of_these_bands_eV": 2.23}, "ground_state": {"method": "r²SCAN+rVV10", "program": "dft", "energy_above_hull_meV_per_atom": 49, "magnetic_order": "none"}, "notes_on_the_results": {"notes": ["The bands are r²SCAN's, corrected by a fit to HSE06's own levels at 37 k-points. Near the edges the fit misses a point that is left out of it by about 1 meV, on average.", "The bands have a gap of 2.23 eV, against a gap of 1.87 eV in r²SCAN with spin–orbit coupling.", "Within 0.3 eV of their bottom, the conduction bands have minima at Γ (one valley).", "A null Seebeck coefficient at one doping is where the Fermi level would lie over 0.5 eV beyond the gap, which wasn't calculated."], "on_the_method": {"known_error": "In our only tests with gaps over 1 eV in r²SCAN, on three oxides and TiCoSb, whose gaps reach 2.2 eV, it fell short of all 14 measured coefficients, typically by a third."}}, "run_times": {"this_property": ["r²SCAN single point, 2 runs (8 atoms): 8 s (36 k-points) and 30 s (200 k-points) on 4 vCPUs.", "r²SCAN single point with band energies (8 atoms, 36 k-points, bands at 106 k-points): 9 s on 16 vCPUs (AMD EPYC).", "r²SCAN single point with band energies (8 atoms, 36 k-points, bands at 5 k-points): 13 s on 4 vCPUs (Intel Xeon 6975P-C).", "r²SCAN+SOC single point with band energies, 5 runs (8 atoms, 36 k-points): from 19 s (bands at 7 k-points) to 36 s (bands at 69 k-points) on 16 vCPUs (AMD EPYC), summing to 2.5 min.", "r²SCAN+SOC single point with band energies (8 atoms, 36 k-points, bands at 5 k-points): 33 s on 4 vCPUs (AMD EPYC).", "Gaussian-process model of a hybrid's correction to the bands, 3 runs: 1 to 2 s each on 4 vCPUs (AMD EPYC), summing to 5 s.", "HSE06+SOC single point with band energies, 2 runs (8 atoms, 16 k-points, light settings): 2.9 min (bands at 12 k-points) and 4.5 min (bands at 18 k-points) on 16 vCPUs (AMD EPYC).", "BoltzTraP2, band interpolation and Boltzmann transport (8 atoms, 12 bands, 218 irreducible k-points): 16 s on 4 vCPUs (AMD EPYC).", "BoltzTraP2, band interpolation and search for valleys (8 atoms, 12 bands, 218 irreducible k-points): 12 s on 4 vCPUs (AMD EPYC).", "Together these used 2.8 vCPU-hours."]}}